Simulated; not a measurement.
{"fragment": "CHNCH", "formula": "C2H2N", "face": "CoAl(110)", "about": "Part of a network of reactions for the thermal atomic layer deposition of CoAl on itself. The slab was cut from the crystal at rev-vdW-DF2's lattice (a = 2.839 Å), and is 6.2 Å thick, with its lowest 50% of atoms held and Al and Co outermost. It's the face that NiAl and RhAl have lowest in rev-vdW-DF2, and its surface energy is 5% above that of CoAl's own lowest, (210), at the middle of the film's range of chemical potentials. In rev-vdW-DF2's tests of this slab with Cl, CO and an adatom, a finer k-mesh than the energies' moved an energy of adsorption by up to 0.02 eV (0.8%), a wider cell (where the site was the same) by 0.006 eV (0.3%), and more held layers by 0.04 eV (1.9%), where the percentages are of those energies' mean size. The clean slab has no moment in rev-vdW-DF2, but r²SCAN+rVV10 has a magnetic state that is 41 meV an atom lower, which isn't used.", "method": "Plane-wave PAW DFT. rev-vdW-DF2 made the structures and vibrations, from starts that learned potentials proposed, and r²SCAN+rVV10, optB88-vdW and RPBE are single points on those structures. optB88-vdW is close kin to rev-vdW-DF2, so their agreement shows little, and RPBE has no dispersion, so it binds large fragments too weakly. A star marks what is adsorbed. Each fragment is alone in its cell on a clean face, where a film that grows is crowded and rough. Energies are electronic, with no zero-point energy unless they say so. The slab is Al32Co32, with its lowest 32 atoms held, in a cell of 0.91 nm² by 22.5 Å, with a dipole correction. Its k-mesh is 2×2 shifted for structures and 3×3 shifted for energies, which are extrapolated from a Gaussian smearing of 0.2 eV. Each energy had a search for lower electronic states. rev-vdW-DF2's also tested for a magnet, and the other methods have spin only where it found one. Free molecules and solids were relaxed in rev-vdW-DF2 too, in cells and meshes of their own, and each method has one cutoff for them and the slab. Atoms count as bonded within 1.22 times the sum of their covalent radii plus 0.1 Å, and hollows of different stacking aren't told apart. Wavenumbers are with the slab held still, so by the reduced mass the stretch of a bond to one of its atoms is too low, by up to about half where that atom is much the lighter.", "search": "The learned potential PET-MAD relaxed 112 starts, which were made by docking it at random sites. It then tried 64 changes to the lowest. Another learned potential relaxed 144 more starts. DFT relaxed 5 of the proposed structures.", "known_errors": ["Against 9 binding energies of H, O and small molecules on Ru, Rh and Ir, derived from measurements, the mean absolute error was 0.33 eV (29% of the mean size) in rev-vdW-DF2, 0.49 (43%) in r²SCAN+rVV10, 0.33 (29%) in optB88-vdW and 0.29 (25%) in RPBE. In rev-vdW-DF2, all of them were too strong. RPBE's error is mostly that of NH₃ and two alkanes, which it binds too weakly or not at all. In rev-vdW-DF2, 7 differences between them of over 0.2 eV (0.61 on average) were 25% off, and 100% had the right sign. So rev-vdW-DF2 missed our pass mark (0.2 eV and 25%, with differences under 50% off and 85% right in sign). Trends between faces are barely tested. No measured case had a halogen, a precursor or a large ligand, or was on Mo or a compound.", "A random 75 early fragments were searched again, about three times as hard and from another seed. In rev-vdW-DF2 that found a state over 0.1 eV lower (3% of a mean formation energy) in 6 of them, by at most 0.8 eV. The larger ones among them had had about 50 to 65 starts on PET-MAD, where later ones have 112."], "first_starts_that_became_something_else_on_PET-MAD": {"CHNC* + H*": 4}, "formation_energy_eV": {"reaction": "2 CH4(g) + NH3(g) → CHNCH* + 4.5 H2(g)", "rev-vdW-DF2": 3.1, "r²SCAN+rVV10": 3.39, "optB88-vdW": 3.11, "RPBE": 4.3, "range": "1.20 eV, 35% of their mean size (0.29 eV without RPBE)", "signs": "agree"}, "in_rev-vdW-DF2": {"bonded": "C to 1 Al and 1 Co; N to 1 Al and 1 Co; C to 1 Al and 2 Co", "bonds_to_the_slab_Å": {"C1–Al(s)": [2.01], "C1–Co(s)": [2.06], "N3–Al(s)": [1.92], "N3–Co(s)": [1.92], "C4–Co(s)": [1.9, 2.12], "C4–Al(s)": [2.42]}, "own_bonds_Å": {"C1–H2": 1.1, "C1–N3": 1.41, "N3–C4": 1.42, "C4–H5": 1.11}, "bader_charge_e": -1.72, "bader_charges_e": {"C1": -0.34, "H2": 0.04, "N3": -1.31, "C4": -0.16, "H5": 0.04}, "work_function_eV": {"clean": 5.0, "with_it": 4.67}, "d_band_centre_of_the_bonded_atoms_when_clean_eV": -0.72, "largest_move_of_a_slab_atom_Å": 0.19, "wavenumbers_cm-1": "251 264 319 442 499 542 594 740 772 978 1091 1127 1215 2911 3006", "poses_and_their_eV_above_it_on_the_structures_mesh": [["C to 1 Al and 1 Co; N to 1 Al and 1 Co; C to 1 Al and 2 Co", 0.0], ["C to 1 Al and 1 Co (×2)", 0.09], ["C to 1 Co (×2)", 0.2], ["C to 2 Al and 1 Co; N to 2 Al and 1 Co; C to 1 Al and 2 Co", 0.27], ["C to 2 Al and 1 Co; N to 1 Co; C to 1 Al and 2 Co", 0.6]], "structure_Å": "C1 0.00 0.00 1.52; H2 0.73 -0.12 2.33; N3 -0.87 -1.08 1.31; C4 -0.45 -2.44 1.35; H5 0.12 -2.71 2.26; Al(s) -0.52 1.37 0.15; Co(s) 0.42 -1.19 -0.12; Al(s) -2.26 -0.96 -0.02; Al(s) 1.27 -3.44 -0.03; Co(s) -1.20 -3.37 -0.12"}, "run_times": ["a search for a fragment's poses with the learned potential PET-MAD (69 atoms): 255 s on 16 vCPUs (AMD EPYC).", "relaxations with a learned potential, and not DFT (69 atoms): 19 s on one shared H100.", "rev-vdW-DF2 relaxation of a slab, 6 runs (64 to 69 atoms): 17 to 213 s each on 16 vCPUs (AMD EPYC, Intel Xeon).", "rev-vdW-DF2 single point on a slab, with a search for lower electronic states, 4 runs (64 to 69 atoms): 11 to 374 s each on 16 vCPUs (AMD EPYC).", "r²SCAN+rVV10 single point on a slab, with a search for lower electronic states, 2 runs (64 to 69 atoms): 62 to 80 s each on 16 vCPUs (AMD EPYC).", "optB88-vdW single point on a slab, with a search for lower electronic states, 2 runs (64 to 69 atoms): 23 to 70 s each on 16 vCPUs (AMD EPYC, Intel Xeon).", "RPBE single point on a slab, with a search for lower electronic states, 2 runs (64 to 69 atoms): 15 to 50 s each on 16 vCPUs (AMD EPYC, Intel Xeon).", "rev-vdW-DF2 force constants of an adsorbate by finite differences in the DFT code (69 atoms): 223 s on 16 vCPUs (AMD EPYC)."]}